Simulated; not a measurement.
{"formula": "Tl2CoBr2F2", "space_group": "C2/m", "property": "orbital make-up of the electronic states", "method": {"name": "r²SCAN+U+rVV10 (U = 2.3 eV on Co), with Löwdin's projections of the states", "program": "our DFT code", "known_error": "In our tests on eleven compounds of Cr to Ni, VASP's U, which acts on other orbitals than our DFT code's, gave the d states 1 to 9 points more of the valence edge, in one made the lowest empty state another band's, and moved the d states' centre up by up to 0.4 eV and the anion's p down by up to 0.6 in the five where those were compared, while another choice of orbitals often changes a share by 10 to 60% of itself."}, "notes": ["Our DFT code projects the states on free atoms' orbitals, made orthogonal by Löwdin's method, and our own script averages over energy, so counts and shares are approximate.", "A shell's centre is the mean energy of the middle 80% of its filled states, over all its element's atoms, and its marks are the means around their 10% and 90% points. Its count includes its share of the bonds, so a formally empty shell has one too.", "What a shell has below the lowest energy that is counted, as in the 2s bands of N, O and F, is left out, so its count can be short.", "Energies are from the valence-band top, and states are counted down to −12 eV, or −17 for Tl 6s. A shell may have gaps between its marks, so its centre is a mean and needn't be a level. Weight in a distant band can pull a mark far out, and the centre too.", "The U lowers the filled states of the shell that it acts on and raises the empty ones, so these figures depend on its size.", "The shares of the highest filled and the lowest empty state are means over any states that are degenerate with them. Those within 0.3 eV can differ, since a flatter band nearby can outweigh that state.", "The rest of the states lies in shells that aren't named, such as most elements' outer s, or in no orbital, as between the atoms. Most metals' empty p shells aren't projected on, so their neighbours' counts and shares take in part of that weight.", "These states are calculated without spin–orbit coupling, which would split Br 4p and Tl 6p.", "The remaining notes are on the crystal's structure and ground state.", "In our tests on five chlorides and bromides, the gap in r²SCAN with a U was up to 1.5 eV too narrow. We have tested no fluoride, whose gap may be several eV too narrow.", "r²SCAN+U+rVV10 can choose the wrong magnetic order, or give one to a crystal that really has none."], "caution": "The crystal's structure or ground state is in some doubt; see the notes after the results.", "values": {"filled_shells": {"Tl 6s": {"electrons_per_atom": 1.9, "centre_eV": -2.98, "lower_mark_eV": -5.4, "upper_mark_eV": -0.5}, "Tl 6p": {"electrons_per_atom": 0.6, "centre_eV": -3.01, "lower_mark_eV": -5.1, "upper_mark_eV": -1.0}, "Co 3d": {"electrons_per_atom": 7.2, "centre_eV": -3.06, "lower_mark_eV": -5.3, "upper_mark_eV": -0.8}, "Br 4p": {"electrons_per_atom": 5.5, "centre_eV": -1.88, "lower_mark_eV": -4.1, "upper_mark_eV": -0.6}, "F 2p": {"electrons_per_atom": 5.6, "centre_eV": -3.82, "lower_mark_eV": -5.5, "upper_mark_eV": -1.7}}, "shares_within_0.3_eV_of_the_valence_band_top_percent": {"Br 4p": 50, "Tl 6s": 24, "Co 3d": 16, "F 2p": 8, "Tl 6p": 1, "the rest": 1}, "shares_within_0.3_eV_of_the_conduction_band_bottom_percent": {"Co 3d": 94, "F 2p": 3, "Tl 6p": 1, "Br 4p": 1, "the rest": 1}, "shares_of_the_highest_filled_state_percent": {"Br 4p": 53, "Tl 6s": 23, "Co 3d": 17, "F 2p": 6, "Tl 6p": 1, "the rest": 1}, "shares_of_the_lowest_empty_state_percent": {"Co 3d": 93, "Tl 6p": 3, "F 2p": 2, "the rest": 1}}, "structure": {"cell": {"a": 12.507, "b": 3.89, "c": 7.864, "beta": 122.93}, "sites": [["Tl", "4i", 0.1723, 0, 0.7198], ["Co", "2a", 0, 0, 0], ["Br", "4i", 0.4412, 0, 0.7328], ["F", "4i", 0.1745, 0, 0.0603]], "relaxed_in": "r²SCAN+U+rVV10 (U = 2.3 eV on Co)", "starting_structure": "a calculated one from the Alexandria database"}, "ground_state": {"method": "r²SCAN+U+rVV10", "program": "our DFT code", "energy_above_hull_meV_per_atom": 70, "magnetic_order": "antiferromagnetic"}, "notes_on_the_results": {"notes": ["The remaining notes are on the crystal's structure and ground state.", "The electrons with a U may settle in several states, and this is the lowest that a search found in this cell."]}, "run_times": {"this_property": ["Our DFT code, r²SCAN+U+rVV10 single point with density of states (14 atoms, 7×7×7 k-mesh, 15×15×15 k-mesh for the density of states, spin-polarised): 90 s on 16 vCPUs (AMD EPYC)."]}}